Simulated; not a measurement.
{"formula": "Sr3Au2P4", "space_group": "C2/m", "property": "electric field gradients and quadrupole couplings", "method": {"name": "r²SCAN", "program": "dft", "known_error": "These runs use's own PAW data, which differ from the ground state's."}, "notes": ["The gradients are for atoms at rest. Vzz is the tensor's principal value of largest size. A coupling is the size of eQVzz/h, for the isotope's tabulated quadrupole moment Q (Stone, IAEA, INDC(NDS)-0833, 2021). A site's number counts its element's sites in the structure's order.", "Spin–orbit coupling is left out, which can move the gradients at and beside Au. In our tests it moved some heavy elements' by next to nothing, and Bi's in Bi₂Se₃ by over half."], "caution": "Some of these results are doubtful; see the notes after them.", "values": {"sites": {"Sr1": {"Vzz_1e21_V_per_m2": -1.75, "asymmetry": 0.7, "isotope": "87Sr", "quadrupole_coupling_size_MHz": 12.9, "highest_NQR_line_MHz": 2.06}, "Sr2": {"Vzz_1e21_V_per_m2": 2.82, "asymmetry": 0.36, "isotope": "87Sr", "quadrupole_coupling_size_MHz": 20.8, "highest_NQR_line_MHz": 3.43}, "Au": {"Vzz_1e21_V_per_m2": 36.9, "asymmetry": 0.17, "Vzz_axis": "at 90° to its shortest bond (to P)", "isotope": "197Au", "quadrupole_coupling_size_MHz": 488, "highest_NQR_line_MHz": 245}, "P1": {"Vzz_1e21_V_per_m2": -9.34, "asymmetry": 0.75}, "P2": {"Vzz_1e21_V_per_m2": -9.01, "asymmetry": 0.98}}}, "structure": {"cell": {"a": 11.207, "b": 4.429, "c": 8.255, "beta": 96.87}, "sites": [["Sr", "2a", 0, 0, 0], ["Sr", "4i", 0.3342, 0, 0.3277], ["Au", "4i", 0.388, 0, 0.7237], ["P", "4i", 0.0597, 0, 0.3944], ["P", "4i", 0.2749, 0, 0.9596]], "relaxed_in": "r²SCAN", "starting_structure": "a calculated one from the Alexandria database"}, "ground_state": {"method": "r²SCAN", "program": "dft", "energy_above_hull_meV_per_atom": 111, "magnetic_order": "none"}, "notes_on_the_results": {"notes": ["By Löwdin's projections in the DFT code, Au's d orbitals hold 9.61 electrons, and dxy + dx²−y² − (dxz + dyz)/2 − dz² is −0.06, with z along the axis of Vzz. These counts move charge from anions to cations, so they compare only between sites with like neighbours, and to about 0.03 electron. A positive imbalance makes Vzz more positive, but uneven p orbitals, which aren't counted, often outweigh it.", "The gradient at Au is less sure than the known error says. Those of linear gold(I) were 11 to 38% too small, and those of square-planar gold(III) up to 1.9 mm/s off, most of all where the measured one is near zero.", "At Sr1, Sr2, P1 and P2, a coarser mesh of k-points may change the gradient by up to a quarter, or by 0.04 × 10²¹ V/m² where it is small.", "Where the asymmetry is near 1, Vzz's sign and axis say little."]}, "run_times": {"this_property": ["r²SCAN single point with electric field gradients (9 atoms, 1,920 k-points): 33 s on 16 vCPUs (Intel Xeon).", "r²SCAN single point with electric field gradients on a coarser k-mesh as a check (9 atoms, 960 k-points): 1.7 min on 4 vCPUs (Intel Xeon).", "r²SCAN single point (9 atoms, 450 k-points): 22 s on 16 vCPUs (Intel Xeon).", "Together these used 21 vCPU-minutes."]}}